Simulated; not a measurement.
{"film": "amorphous InGaZnO₄ (cooled at 270 K/ps)", "defect": "an added O₂ molecule", "series": "O₂ molecules in amorphous InGaZnO₄ (cooled at 270 K/ps), from site to site", "method": "Plane-wave PAW DFT in our DFT code, at the one k-point (¼, ¼, ¼) and at the film's own fixed lattice. r²SCAN found the structures, with the middle of a smooth cutoff at 330 eV in the searches and then at 540 eV. HSE06, DD-PBE0 and HISS are single points at those structures, at 510 eV. DD-PBE0 has 1/ε∞ = 0.279 of exact exchange, by the film's calculated ε∞, and HISS is a double range-separated hybrid. An even number of electrons was relaxed without spin, and then tested for a lower magnetic state in r²SCAN, but not in the hybrids. \"HSE06, relaxed\" is no single point, but has each structure converged again in HSE06. At each charge DFT relaxed starting structures about the site. Where a first round of those gave a form of the wanted sort, with an even number of electrons, a learned potential proposed more. The lowest form of that sort was taken, which needn't be the lowest in the cell. Where hops were searched, it then settled, step by step, into any lower minimum that it reaches with its charge kept, either over less than 0.2 eV or, if that minimum is no hop away, by a way no higher than its lowest hop. The film wasn't annealed about it. The two added O stay bonded: as a molecule at 0, a superoxide at −1 and a peroxide at −2. Unlike other even forms, the molecule was relaxed with spin, as a triplet, and has to keep at least 1.4 of its spin of 2 on its own atoms. Two separate added O may lie lower, and so may the charge −4, as two oxide ions. The first starts lay within about 3.5 Å of the chosen O, and were followed wherever they relaxed to. No dispersion correction was added, which would lower a molecule's energy in the film. Its turning and rattling are treated as harmonic vibrations, which is crude in a wide void. A formation energy has the Fermi level at the same method's conduction edge, counts O from ½O₂ at rest, and has Kumagai and Oba's correction for a charge's images. A level (q/q′) is the Fermi level at which those charges' lowest forms tie. Unless they say otherwise, levels are counted from the same method's conduction edge in the perfect cell, with its atoms at rest, so a positive one is in the band. The valence edge is that cell's highest filled level, and a level under it means that the holes would rather be in the band. Two charges' forms may lie at different places, and what is calculated from both then includes the energy of that move. The edges are from a 2×2×2 mesh through Γ. Electrons that spread over more than a quarter of the atoms are the band's, and give no value. Atoms' charges and spins, lengths and harmonic wavenumbers are r²SCAN's, the last with all but the defect's own atoms held. A free energy adds the ideal gases, those atoms' modes and an O₂'s spin states, less the chosen O's three modes for each O of the film that those atoms include or replace, and no other change in the film's vibrations or edges. To see whether the glass itself had relaxed, each of r²SCAN's forms was undone and relaxed, which can miss a gain. A form one hop away wasn't, and may include one. It's the end of a hop that was recorded, and others may end lower. In, Ga and Zn count as bonded to O, F or N within 2.65, 2.35 and 2.5 Å, and to Cl within 0.35 more. Two anions are bonded within 2.1 Å, or 2.3 with Cl. A metal's count of O leaves out an added O₂. Its bond to O is broken or made if it passes that length by 0.15 Å on both sides. Coordinates are in Å from the middle of the defect's anions, or from the O that has most of a lone hole, as are a form's distances to the chosen site and to other forms. The film's change leaves out any atom that is added or taken out, with its bonds.", "film's_making": "The film is modelled by 8 cubic, periodic and stoichiometric cells of 168 atoms, with no surface and no hydrogen of their own. A learned potential cooled each from a melt, at 270 K/ps from 1,900 to 700 K, at no pressure. r²SCAN relaxed the cells to zero pressure, though a cube keeps a shear stress of about 1 GPa, and aged them: it put a vacancy (neutral, and +2) or a proton at each O, or a hydride beside each metal atom, relaxed, undid that and relaxed again, and kept any form that was over 0.04 eV lower with no O–O or metal–metal bond. A wider search can still find lower ones. A sputtered or ALD film isn't made so, and its structure may differ.", "known_errors": "At 30 sites of ten such defects in three compositions, r²SCAN's search was repeated with up to twice the starts and other random shakes. Of their 55 forms, 51 kept their energy within 0.05 eV. The other four differed by 0.3 to 0.5 eV (20 to 35% of r²SCAN's mean gap), two each way, so a search can miss a lower form. In cells four times as large, relaxed again in r²SCAN at the lower cutoff and with no new search, 55 formation energies moved by 0.13 eV, and 39 levels by 0.12 (root mean squares; both about 9% of that gap). Those of charged added O, of two holes and of two trapped electrons moved by up to 0.5. At the same structures, 16 r²SCAN levels differed in VASP by 0.04 eV, and 47 formation energies by 0.08 (root mean squares; 3 and 6% of that gap). From each method's conduction edge, 27 two-electron levels of added O, and of N, F or Cl in an O's place, lay on average 0.60 eV higher in r²SCAN than in the RPA with G₀W₀'s edge, and 0.42 higher in HSE06 (20 and 14% of G₀W₀'s gap). DD-PBE0's and HISS's differed from the RPA's by 2 and 4% of it (root mean squares).", "lab_check": "No energy or level of this defect in an amorphous film was compared with a measurement, so those and their trends with composition are unchecked. We found no sound measured energy of a peroxide of In, Ga or Zn. In crystals, the enthalpies of making Li₂O₂, SrO₂ and BaO₂ from their metals' oxides and O₂ were compared with measured ones, at 298 K and with r²SCAN's harmonic modes. HSE06's were too high by 0.29 eV for each added O (a root mean square; 49% of their size), which misses our bar of 0.2 eV, DD-PBE0's by 49%, HISS's by 41% and r²SCAN's by 27%. HSE06's changes between metals were off by 17% of the measured changes, within our bar of 50%. HSE06's gap of amorphous InGaZnO₄ is 21% under measured ones, and DD-PBE0's and HISS's are 8 to 9% over.", "cell": {"atoms": "In24 Ga24 Zn24 O96", "side_Å": 13.01, "film's_density_g/cm³": 5.75}, "site": "cell 3, site 101, an O that was chosen beside its cell's widest void", "cell's_gap_eV": {"r²SCAN": 1.24, "HSE06": 2.32, "DD-PBE0": 3.29, "HISS": 3.19, "HSE06, relaxed": 2.4}, "calculated_static_permittivity_in_the_correction": 12.3, "charges": [{"charge": "0", "starting_structures": "28, of which 1 shared their charge with a band, or had another spin on the molecule", "it_is": "a triplet O₂ molecule", "bonds": ["O–O at 1.205 Å"], "its_anions": [{"atom": "O", "its_metals_(and_how_many_O_each_has)": "none", "Bader_charge_e": -0.06, "spin": 0.93}, {"atom": "O", "its_metals_(and_how_many_O_each_has)": "none", "Bader_charge_e": 0.0, "spin": 0.98}], "from_the_chosen_site_Å": 3.02, "film's_change": {"furthest_move": "Zn by 0.67 Å", "move_over_0.5_Å": "1 Zn", "bonds_broken": "1 Zn–O", "bonds_made": "1 Zn–O"}, "atoms_within_3.5_Å_xyz": "O -0.60 0.01 -0.08; O 0.60 -0.01 0.08; O 0.10 -1.55 -2.59; O 0.43 2.87 0.84; O 0.33 0.02 3.06; In 1.33 1.76 2.37; In -1.36 -0.18 -2.94; O -0.34 -3.27 0.32; O 0.21 1.17 -3.09; O 2.78 -0.08 -1.92; In -2.30 -2.53 -0.28", "its_own_atoms'_wavenumbers_cm⁻¹": [1598, 133, 117, 102, 85, 77], "formation_energy_eV": {"r²SCAN": -0.15, "HSE06": 0.15, "DD-PBE0": 0.14, "HISS": 0.1, "HSE06, relaxed": 0.15}, "to_add_for_a_free_energy_eV": {"against": "0.2 bar of O₂", "100 °C": 0.57, "250 °C": 0.77}}, {"charge": "−1", "starting_structures": "14", "it_is": "a superoxide ion", "bonds": ["O–O at 1.321 Å"], "its_anions": [{"atom": "O", "its_metals_(and_how_many_O_each_has)": "In at 2.41 Å (5 O), In at 2.46 Å (5 O)", "Bader_charge_e": -0.42, "spin": 0.41}, {"atom": "O", "its_metals_(and_how_many_O_each_has)": "In at 2.39 Å (5 O)", "Bader_charge_e": -0.34, "spin": 0.52}], "from_the_chosen_site_Å": 3.4, "film's_change": {"furthest_move": "O by 0.42 Å"}, "its_own_atoms'_wavenumbers_cm⁻¹": [1172, 377, 244, 228, 184, 161], "highest_filled_Kohn–Sham_level,_where_it's_over_the_valence_edge_and_lies_at_the_defect,_from_the_conduction_edge_eV": {"r²SCAN": -0.64, "HSE06": -1.81, "DD-PBE0": -2.82, "HISS": -2.87, "HSE06, relaxed": -1.67}, "formation_energy_eV": {"r²SCAN": -0.24, "HSE06": -0.09, "DD-PBE0": -0.53, "HISS": -0.64, "HSE06, relaxed": -0.14}, "of_which_the_images'_correction_in_r²SCAN_eV": 0.1, "to_add_for_a_free_energy_eV": {"against": "0.2 bar of O₂", "100 °C": 0.69}}, {"charge": "−2", "starting_structures": "40", "it_is": "a peroxide ion", "bonds": ["O–O at 1.487 Å"], "its_anions": [{"atom": "O", "its_metals_(and_how_many_O_each_has)": "In at 2.23 Å (4 O), In at 2.39 Å (5 O)", "Bader_charge_e": -0.68}, {"atom": "O", "its_metals_(and_how_many_O_each_has)": "Ga at 2.00 Å (4 O), Ga at 2.20 Å (4 O), Ga at 2.25 Å (4 O)", "Bader_charge_e": -0.78}], "from_the_chosen_site_Å": 2.74, "film's_change": {"furthest_move": "In by 0.83 Å", "move_over_0.5_Å": "1 In and 3 O", "bonds_broken": "1 In–O, 2 Ga–O and 1 Zn–O"}, "atoms_within_3.5_Å_xyz": "O 0.29 0.16 -0.66; O -0.29 -0.16 0.67; Ga -1.59 1.34 0.97; In 2.43 0.01 -0.05; Ga -2.03 -1.45 0.06; O -2.46 0.34 -0.41; Ga 0.39 -1.84 1.90; O 1.91 -1.75 0.91; In -1.34 1.02 -2.18; O -0.37 2.71 0.65; O -1.22 -2.47 1.35; O -1.56 -2.17 -1.53; O 2.45 1.70 -1.23; O 2.43 1.03 1.87; O -2.06 0.74 2.63", "its_own_atoms'_wavenumbers_cm⁻¹": [860, 542, 401, 294, 235, 213], "highest_filled_Kohn–Sham_level,_where_it's_over_the_valence_edge_and_lies_at_the_defect,_from_the_conduction_edge_eV": {"r²SCAN": -0.79, "HSE06, relaxed": -1.87}, "formation_energy_eV": {"r²SCAN": -0.39, "HSE06": -0.32, "DD-PBE0": -1.16, "HISS": -1.23, "HSE06, relaxed": -0.39}, "of_which_the_images'_correction_in_r²SCAN_eV": 0.44, "to_add_for_a_free_energy_eV": {"against": "0.2 bar of O₂", "100 °C": 0.75}}], "between_the_charges'_forms_in_r²SCAN_Å": {"0 and −1": 1.4, "0 and −2": 3.0, "−1 and −2": 2.2}, "levels_from_the_conduction_edge_eV": {"(0/−2)": {"r²SCAN": -0.12, "HSE06": -0.24, "DD-PBE0": -0.65, "HISS": -0.67, "HSE06, relaxed": -0.27}, "(0/−1)": {"r²SCAN": -0.1, "HSE06": -0.24, "DD-PBE0": -0.67, "HISS": -0.74, "HSE06, relaxed": -0.28}, "(−1/−2)": {"r²SCAN": -0.15, "HSE06": -0.23, "DD-PBE0": -0.63, "HISS": -0.59, "HSE06, relaxed": -0.26}}, "correlation_energy_U,_the_second_electron's_level_less_the_first's_eV": {"r²SCAN": -0.05, "HSE06": 0.01, "DD-PBE0": 0.04, "HISS": 0.15, "HSE06, relaxed": 0.03}, "stablest_of_these_charges_at_the_conduction_edge,_before_any_hop": {"r²SCAN": "−2", "HSE06": "−2", "DD-PBE0": "−2", "HISS": "−2", "HSE06, relaxed": "−2"}, "those_methods_agree_on_it": true, "note_on_the_runs": "A run of rough relaxations has up to four, with the time of all and the steps of the longest.", "run_times": ["rough r²SCAN relaxations of a search, in our DFT code, 8 runs (168 to 170 atoms): 48 to 3,121 s each on 8 vCPUs (AMD EPYC, Intel Xeon).", "rough r²SCAN relaxations of a search, in our DFT code, 28 runs (168 to 170 atoms): 82 to 1,439 s each on 4 vCPUs (AMD EPYC, Intel Xeon).", "relaxations with a learned potential, and not DFT, 2 runs (170 atoms): 8 s each on one shared H100.", "r²SCAN relaxation and single point, in our DFT code (170 atoms): 549 s on 16 vCPUs (AMD EPYC).", "single points in HSE06, DD-PBE0, HISS, with the search for lower states, in our DFT code, 3 runs (170 atoms): 43 to 207 s each on one H100.", "HSE06 relaxation and single point, in our DFT code, 3 runs (170 atoms): 24 to 70 s each on one H100.", "r²SCAN force constants by finite differences, in our DFT code, 4 runs (168 to 170 atoms): 227 to 1,396 s each on 8 vCPUs (AMD EPYC, Intel Xeon).", "r²SCAN relaxation and single point, in our DFT code, 4 runs (168 to 170 atoms): 242 to 1,028 s each on 8 vCPUs (AMD EPYC, Intel Xeon).", "the molecule O₂ in each method, in our DFT code (2 atoms): 69 s on one H200.", "single points in HSE06, DD-PBE0, HISS, with the search for lower states, in our DFT code (168 atoms): 41 s on one H200.", "HSE06 relaxation and single point, in our DFT code (168 atoms): 22 s on one H200.", "single points in r²SCAN, HSE06, DD-PBE0, HISS, with the search for lower states, in our DFT code (168 atoms): 120 s on one H200.", "single points in HSE06, with the search for lower states, in our DFT code (168 atoms): 39 s on one H200."]}